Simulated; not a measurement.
{"formula": "CoPtO2", "space_group": "R-3m", "property": "electron–phonon coupling and superconductivity", "method": {"name": "Harmonic phonons and their coupling to the electrons by linear response in PBEsol, with spin–orbit coupling, and then the isotropic Eliashberg equations, with an assumed μ* of 0.13, the conventional value (arXiv:cond-mat/9604124), which we take at the phonons' root mean square energy", "program": "dft", "known_error": "In our tests on 11 heavy superconductors it gave 0.4 to 3.4 times the measured transition temperatures, and typically 0.8 times."}, "notes": ["The mesh of phonons stands for a supercell 11 Å wide. The electrons' smearing of 0.4 eV, with which the phonons were calculated, can hide a weak charge-density wave.", "A transition temperature of zero means that none was found down to 0.1 K.", "It's in PBEsol since the DFT code's linear response in r²SCAN doesn't take spin–orbit coupling."], "caution": "Some of these results are doubtful; see the notes after them.", "structure": {"cell": {"a": 2.823, "c": 17.786}, "sites": [["Co", "3a", 0, 0, 0], ["Pt", "3b", 0, 0, 0.5], ["O", "6c", 0, 0, 0.3877]], "relaxed_in": "r²SCAN", "starting_structure": "a calculated one from the Materials Project"}, "values": {"electron_phonon_coupling_lambda": 0.06, "lambda_by_the_element_that_moves": {"Co": 0.0, "Pt": 0.05, "O": 0.0}, "three_lowest_branches_share_of_lambda_percent": 95, "most_strongly_coupled_share_of_the_zone_that_gives_half_of_lambda_percent": 17, "superconducting_temperature_K": 0.0, "superconducting_temperature_at_other_mu_star_K": {"0.10": 0, "0.16": 0}, "superconducting_temperature_anisotropic_K": 0.0, "sommerfeld_coefficient_with_phonon_enhancement_mJ_per_K2_per_mol_of_formula_units": 0.96, "states_of_both_spins_at_fermi_level_per_eV_per_atom": 0.1, "plasma_energy_eV": 4.4, "root_mean_square_fermi_speed_1e6_m_per_s": 0.89, "coupling_weighted_logarithmic_mean_phonon_energy_meV": 17, "coupling_weighted_root_mean_square_phonon_energy_meV": 22, "lambda_times_mean_square_phonon_energy_meV2": 27, "phonon_energy_below_which_half_of_lambda_lies_meV": 16, "highest_phonon_energy_meV": 89}, "measured": ["The measured resistivity is 1.82 μΩ cm, in the basal plane, at room temperature, by multi-contact electrical measurement, on single crystals (Nandi et al., arXiv:1804.01896, 2018).", "A measured resistivity includes scattering by defects, and in a magnet by spins."], "ground_state": {"method": "r²SCAN", "program": "dft", "energy_above_hull_meV_per_atom": 0, "magnetic_order": "none"}, "notes_on_the_results": {"notes": ["The values aren't for the structure given, but for the one to which it relaxes again in PBEsol without spin–orbit coupling, where its volume is 1.4% smaller.", "With an eighth of the points on the mesh for the Fermi surface, λ comes out 19% lower. That is usually mostly the coarser mesh's own error, and no error bar. The full mesh's density of states is within 3% of the converged one. The phonons' own mesh wasn't refined."]}, "run_times": {"this_property": ["PBEsol single point (4 atoms, 256 k-points): 1 s on 4 vCPUs (AMD EPYC).", "PBEsol relaxation (4 atoms, 1,323 k-points, 6 steps): 11 s on 4 vCPUs (AMD EPYC).", "PBEsol relaxation (4 atoms, 5,776 k-points, 4 steps): 13 s on 16 vCPUs (AMD EPYC).", "PBEsol+SOC DFPT electron–phonon coupling with its ground state, Boltzmann resistivity and Eliashberg equations (4 atoms, 864 k-points, 32-point q-mesh, 16,384-point fine k- and q-mesh): 37 min on 60 vCPUs (AMD EPYC).", "Together these used 37 vCPU-hours."]}}